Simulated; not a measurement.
{"formula": "Ru2TaSn", "space_group": "I4/mmm", "property": "orbital make-up of the electronic states", "method": {"name": "r²SCAN, with Löwdin's projections of the states", "program": "our DFT code", "known_error": "In our tests on 61 crystals, our DFT code and VASP agreed within 0.05 eV on a centre and 1 point on a share nine times in ten, but another choice of orbitals often changes a share by 10 to 60% of itself, and typically moves a centre by 0.1 eV, or by 0.3 for an early metal's d and 0.7 for a metal's p."}, "notes": ["Our DFT code projects the states on free atoms' orbitals, made orthogonal by Löwdin's method, and our own script averages over energy, so counts and shares are approximate.", "A shell's centre is the mean energy of the middle 80% of its filled states, over all its element's atoms, and its marks are the means around their 10% and 90% points. Its count includes its share of the bonds, so a formally empty shell has one too.", "Energies are from the Fermi level, and states are counted down to −12 eV, or −17 for Ta 5d, Sn 5s and Sn 5p. A shell may have gaps between its marks, so its centre is a mean and needn't be a level. Weight in a distant band can pull a mark far out, and the centre too.", "Densities of states are of both spins, and are converged to about 5%, except beside narrow peaks and in dips. Those at the Fermi level are averaged over about 0.1 eV, so beside a steep edge they take in its tail.", "The rest of the states lies in shells that aren't named, such as most elements' outer s, or in no orbital, as between the atoms. Most metals' empty p shells aren't projected on, so their neighbours' counts and shares take in part of that weight.", "These states are calculated without spin–orbit coupling, which would split Sn 5p and Ta 5d."], "structure": {"cell": {"a": 4.294, "c": 6.925}, "sites": [["Ru", "4d", 0, 0.5, 0.25], ["Ta", "2a", 0, 0, 0], ["Sn", "2b", 0, 0, 0.5]], "relaxed_in": "r²SCAN", "starting_structure": "a calculated one from the Open Quantum Materials Database"}, "values": {"filled_shells": {"Ru 4d": {"electrons_per_atom": 7.5, "centre_eV": -2.92, "lower_mark_eV": -5.2, "upper_mark_eV": -1.1}, "Ta 5d": {"electrons_per_atom": 3.7, "centre_eV": -3.56, "lower_mark_eV": -6.2, "upper_mark_eV": -1.8}, "Sn 5s": {"electrons_per_atom": 1.2, "centre_eV": -9.31, "lower_mark_eV": -10.4, "upper_mark_eV": -4.3}, "Sn 5p": {"electrons_per_atom": 2.7, "centre_eV": -4.71, "lower_mark_eV": -6.6, "upper_mark_eV": -2.0}}, "states_at_the_fermi_level_per_eV_per_atom": 0.34, "mean_states_per_eV_per_atom_in_ranges_from_the_fermi_level": {"−1.5 to 0 eV": 0.5, "−0.3 to 0 eV": 0.39, "0 to 0.3 eV": 0.36, "0 to 1.5 eV": 0.8}, "shares_at_the_fermi_level_percent": {"Ru 4d": 60, "Ta 5d": 23, "Sn 5p": 9, "Sn 5s": 2, "the rest": 6}, "states_at_the_fermi_level_per_eV_per_atom_of_its_element": {"Ru 4d": 0.41, "Ta 5d": 0.31, "Sn 5s": 0.021, "Sn 5p": 0.12}}, "ground_state": {"method": "r²SCAN", "program": "our DFT code", "energy_above_hull_meV_per_atom": 0, "magnetic_order": "none"}, "notes_on_the_results": {"notes": ["Within 1.5 eV of the Fermi level the density of states, per eV and atom and averaged over about 0.1 eV, is highest (1.36) at +1.45 eV. Within 1.5 eV of the Fermi level it is lowest (0.22) at −0.65 eV."]}, "run_times": {"this_property": ["Our DFT code, r²SCAN single point with density of states (4 atoms, 10×10×10 k-mesh, 19×19×19 k-mesh for the density of states): 28 s on 4 vCPUs (AMD EPYC)."]}}